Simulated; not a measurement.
{"material": "amorphous Y₀.₉Ge₀.₁O₁.₅₅ on 4H-SiC", "family": "amorphous insulators on GaN and silicon carbide", "design": {"channel": "4H-SiC", "host": "Y", "guest": "Ge", "share": 0.1, "nitrogen": 0}, "what": "one periodic stack of amorphous Y₀.₉Ge₀.₁O₁.₅₅ and 4H-SiC(0001), with two interfaces", "formula": "Y34C120Ge4H24O71Si120", "method": "Quenched from the melt with the learned potential PET-MAD, and partly relaxed in r²SCAN with the channel's inner planes held. The barriers use this stack's line-up, HSE06 edges for the channel, and dielectric-dependent PBE0 edges for the vibrating glass. The channel is two mirrored halves, whose backs are capped with hydrogen and face each other across a gap.", "check_against_measurements": {"summary": "Barriers for holes were compared with 18 photoemission values from three groups, mostly of simple oxides on GaN. A change of insulator within one group's values was 0.63 eV off, against 1.03 eV for predicting no change, but among the metal oxides alone it was hardly better than predicting no change. Barriers for electrons failed the same check (1.6 eV off, no better than no change), and oxynitrides, the interface's own dipole and the other properties are unchecked.", "properties": {"barrier for holes": {"bar": "missed, with an error in a change of 0.63 eV, where 0.5 was allowed and predicting no change gives 1.03", "least_change_taken_as_resolved": "0.65 eV"}}, "failed": {"barrier for electrons": "an error in a change of 1.63 eV, against a bar of 0.50 and 1.60 for predicting no change"}}, "known_limit": "Against 12 measured cases on GaN and SiC, ten of this method's conduction edges were within about 0.8 eV, as often high as low. MgO's was about 3 eV too low, and that of an oxide of Al and Ti 1.5 eV too high. So a change in the barrier for electrons between insulators was no better than predicting none.", "caveats": ["By our own rule, a cell is partly crystallised if its cations' strongest Bragg peak is over half a perfect crystal's. Glassy ones have 0.15 to 0.4 of it, and some lie between.", "The hybrid's gaps of these glasses can miss those of real films by about 2 eV either way. Silica's is 9.9 eV against a measured 8.9 (Afanas'ev and Stesmans, 2000), and MgO's barriers on GaN are 2.3 eV for holes and 0.1 for electrons, against a measured 1.2 and 2.8 (Supardan and colleagues, 2019)."], "quench_ps": 13.8, "partly_crystallised": false, "strongest_bragg_peak_of_the_cations": 0.478, "barriers_ev": {"electrons": 0.796, "holes": 1.735}, "r2scan_gap_at_one_k_point_ev": 2.235, "largest_force_left_ev_angstrom": 0.105, "structure_from_learned_potential": {"lattice_angstrom": [[9.228, 5.328, 0.0], [-9.228, 5.328, 0.0], [0.0, 0.0, 45.504]], "sites_fractional": [["Si", 0.0029, 0.4981, 0.6025], ["Si", 0.1673, 0.8344, 0.5999], ["Si", 0.0007, 0.9993, 0.6023], ["Si", 0.1698, 0.3339, 0.6018], ["Si", 0.3332, 0.6683, 0.6011], ["Si", 0.3334, 0.162, 0.6022], ["Si", 0.5014, 0.5016, 0.6026], ["Si", 0.6661, 0.8333, 0.6051], ["Si", 0.5051, 0.0028, 0.6022], ["Si", 0.6679, 0.3381, 0.6035], ["Si", 0.8408, 0.6696, 0.6002], ["Si", 0.8312, 0.1655, 0.6033], ["C", 0.165, 0.6659, 0.588], ["C", 0.3361, 0.9992, 0.5878], ["C", 0.1673, 0.1659, 0.5891], ["C", 0.3349, 0.5005, 0.5883], ["C", 0.5031, 0.8345, 0.5887], ["C", 0.4995, 0.3333, 0.5893], ["C", 0.6698, 0.6683, 0.5896], ["C", 0.8331, 0.999, 0.5899], ["C", 0.6693, 0.1716, 0.5888], ["C", 0.8367, 0.5001, 0.5887], ["C", 0.0025, 0.837, 0.587], ["C", 0.0013, 0.3314, 0.589], ["Si", 0.1661, 0.6663, 0.5466], ["Si", 0.3342, 0.0, 0.5466], ["Si", 0.1665, 0.1665, 0.547], ["Si", 0.3336, 0.4998, 0.5468], ["Si", 0.5011, 0.8337, 0.5472], ["Si", 0.4999, 0.3332, 0.5473], ["Si", 0.6668, 0.6673, 0.5473], ["Si", 0.8327, 0.9995, 0.5475], ["Si", 0.6672, 0.1678, 0.5472], ["Si", 0.8338, 0.4994, 0.5469], ["Si", 0.0002, 0.8343, 0.546], ["Si", 1.0, 0.3329, 0.5471], ["C", 0.1667, 0.5, 0.5332], ["C", 0.3333, 0.8333, 0.5332], ["C", 0.1667, 1.0, 0.5332], ["C", 0.3333, 0.3333, 0.5332], ["C", 0.5, 0.6667, 0.5332], ["C", 0.5, 0.1667, 0.5332], ["C", 0.6667, 0.5, 0.5332], ["C", 0.8333, 0.8333, 0.5332], ["C", 0.6667, 1.0, 0.5332], ["C", 0.8333, 0.3333, 0.5332], ["C", 0.0, 0.6667, 0.5332], ["C", 0.0, 0.1667, 0.5332], ["Si", 0.1667, 0.5, 0.4916], ["Si", 0.3333, 0.8333, 0.4916], ["Si", 0.1667, 1.0, 0.4916], ["Si", 0.3333, 0.3333, 0.4916], ["Si", 0.5, 0.6667, 0.4916], ["Si", 0.5, 0.1667, 0.4916], ["Si", 0.6667, 0.5, 0.4916], ["Si", 0.8333, 0.8333, 0.4916], ["Si", 0.6667, 1.0, 0.4916], ["Si", 0.8333, 0.3333, 0.4916], ["Si", 0.0, 0.6667, 0.4916], ["Si", 0.0, 0.1667, 0.4916], ["C", 0.1667, 0.6667, 0.4777], ["C", 0.3333, 0.0, 0.4777], ["C", 0.1667, 0.1667, 0.4777], ["C", 0.3333, 0.5, 0.4777], ["C", 0.5, 0.8333, 0.4777], ["C", 0.5, 0.3333, 0.4777], ["C", 0.6667, 0.6667, 0.4777], ["C", 0.8333, 0.0, 0.4777], ["C", 0.6667, 0.1667, 0.4777], ["C", 0.8333, 0.5, 0.4777], ["C", 0.0, 0.8333, 0.4777], ["C", 0.0, 0.3333, 0.4777], ["Si", 0.1667, 0.6667, 0.4362], ["Si", 0.3333, 0.0, 0.4362], ["Si", 0.1667, 0.1667, 0.4362], ["Si", 0.3333, 0.5, 0.4362], ["Si", 0.5, 0.8333, 0.4362], ["Si", 0.5, 0.3333, 0.4362], ["Si", 0.6667, 0.6667, 0.4362], ["Si", 0.8333, 0.0, 0.4362], ["Si", 0.6667, 0.1667, 0.4362], ["Si", 0.8333, 0.5, 0.4362], ["Si", 0.0, 0.8333, 0.4362], ["Si", 0.0, 0.3333, 0.4362], ["C", 1.0, 0.5, 0.4225], ["C", 0.1667, 0.8333, 0.4225], ["C", 0.0, 0.0, 0.4225], ["C", 0.1667, 0.3333, 0.4225], ["C", 0.3333, 0.6667, 0.4225], ["C", 0.3333, 0.1667, 0.4225], ["C", 0.5, 0.5, 0.4225], ["C", 0.6667, 0.8333, 0.4225], ["C", 0.5, 1.0, 0.4225], ["C", 0.6667, 0.3333, 0.4225], ["C", 0.8333, 0.6667, 0.4225], ["C", 0.8333, 0.1667, 0.4225], ["Si", 1.0, 0.5, 0.3809], ["Si", 0.1667, 0.8333, 0.3809], ["Si", 0.0, 0.0, 0.3809], ["Si", 0.1667, 0.3333, 0.3809], ["Si", 0.3333, 0.6667, 0.3809], ["Si", 0.3333, 0.1667, 0.3809], ["Si", 0.5, 0.5, 0.3809], ["Si", 0.6667, 0.8333, 0.3809], ["Si", 0.5, 1.0, 0.3809], ["Si", 0.6667, 0.3333, 0.3809], ["Si", 0.8333, 0.6667, 0.3809], ["Si", 0.8333, 0.1667, 0.3809], ["C", 0.1667, 0.6667, 0.367], ["C", 0.3333, 0.0, 0.367], ["C", 0.1667, 0.1667, 0.367], ["C", 0.3333, 0.5, 0.367], ["C", 0.5, 0.8333, 0.367], ["C", 0.5, 0.3333, 0.367], ["C", 0.6667, 0.6667, 0.367], ["C", 0.8333, 0.0, 0.367], ["C", 0.6667, 0.1667, 0.367], ["C", 0.8333, 0.5, 0.367], ["C", 0.0, 0.8333, 0.367], ["C", 0.0, 0.3333, 0.367], ["H", 0.1667, 0.6667, 0.3435], ["H", 0.3333, 0.0, 0.3435], ["H", 0.1667, 0.1667, 0.3435], ["H", 0.3333, 0.5, 0.3435], ["H", 0.5, 0.8333, 0.3435], ["H", 0.5, 0.3333, 0.3435], ["H", 0.6667, 0.6667, 0.3435], ["H", 0.8333, 0.0, 0.3435], ["H", 0.6667, 0.1667, 0.3435], ["H", 0.8333, 0.5, 0.3435], ["H", 0.0, 0.8333, 0.3435], ["H", 0.0, 0.3333, 0.3435], ["Si", 0.9965, 0.4979, 0.9984], ["Si", 0.165, 0.8296, 0.9981], ["Si", 0.9987, 0.9981, 0.9998], ["Si", 0.162, 0.3267, 0.9997], ["Si", 0.3246, 0.6576, 0.9994], ["Si", 0.3315, 0.1703, 0.9992], ["Si", 0.498, 0.502, 0.9986], ["Si", 0.6669, 0.8331, 0.999], ["Si", 0.4971, 0.9984, 0.0079], ["Si", 0.6598, 0.3297, 0.9988], ["Si", 0.8302, 0.6647, 0.9975], ["Si", 0.8311, 0.1632, 0.9987], ["C", 0.1629, 0.6639, 0.0133], ["C", 0.3304, 0.0003, 0.0129], ["C", 0.1643, 0.1632, 0.0141], ["C", 0.3296, 0.4958, 0.0136], ["C", 0.4961, 0.829, 0.0126], ["C", 0.498, 0.3343, 0.0133], ["C", 0.6659, 0.6671, 0.0129], ["C", 0.8314, 0.9984, 0.0135], ["C", 0.6653, 0.166, 0.0138], ["C", 0.8289, 0.497, 0.012], ["C", 0.9982, 0.83, 0.0126], ["C", 0.9965, 0.3313, 0.0129], ["Si", 0.1652, 0.6655, 0.0549], ["Si", 0.332, 0.0002, 0.0557], ["Si", 0.1663, 0.1664, 0.0553], ["Si", 0.3324, 0.4988, 0.055], ["Si", 0.4994, 0.8317, 0.0557], ["Si", 0.4997, 0.3343, 0.0549], ["Si", 0.6672, 0.6668, 0.0547], ["Si", 0.8336, 0.9998, 0.055], ["Si", 0.6673, 0.1676, 0.056], ["Si", 0.8326, 0.5, 0.0545], ["Si", 0.9992, 0.8321, 0.0546], ["Si", 0.9997, 0.3332, 0.0548], ["C", 0.1667, 0.5, 0.069], ["C", 0.3333, 0.8333, 0.069], ["C", 0.1667, 1.0, 0.069], ["C", 0.3333, 0.3333, 0.069], ["C", 0.5, 0.6667, 0.069], ["C", 0.5, 0.1667, 0.069], ["C", 0.6667, 0.5, 0.069], ["C", 0.8333, 0.8333, 0.069], ["C", 0.6667, 1.0, 0.069], ["C", 0.8333, 0.3333, 0.069], ["C", 0.0, 0.6667, 0.069], ["C", 0.0, 0.1667, 0.069], ["Si", 0.1667, 0.5, 0.1107], ["Si", 0.3333, 0.8333, 0.1107], ["Si", 0.1667, 1.0, 0.1107], ["Si", 0.3333, 0.3333, 0.1107], ["Si", 0.5, 0.6667, 0.1107], ["Si", 0.5, 0.1667, 0.1107], ["Si", 0.6667, 0.5, 0.1107], ["Si", 0.8333, 0.8333, 0.1107], ["Si", 0.6667, 1.0, 0.1107], ["Si", 0.8333, 0.3333, 0.1107], ["Si", 0.0, 0.6667, 0.1107], ["Si", 0.0, 0.1667, 0.1107], ["C", 0.1667, 0.6667, 0.1245], ["C", 0.3333, 0.0, 0.1245], ["C", 0.1667, 0.1667, 0.1245], ["C", 0.3333, 0.5, 0.1245], ["C", 0.5, 0.8333, 0.1245], ["C", 0.5, 0.3333, 0.1245], ["C", 0.6667, 0.6667, 0.1245], ["C", 0.8333, 0.0, 0.1245], ["C", 0.6667, 0.1667, 0.1245], ["C", 0.8333, 0.5, 0.1245], ["C", 0.0, 0.8333, 0.1245], ["C", 0.0, 0.3333, 0.1245], ["Si", 0.1667, 0.6667, 0.166], ["Si", 0.3333, 0.0, 0.166], ["Si", 0.1667, 0.1667, 0.166], ["Si", 0.3333, 0.5, 0.166], ["Si", 0.5, 0.8333, 0.166], ["Si", 0.5, 0.3333, 0.166], ["Si", 0.6667, 0.6667, 0.166], ["Si", 0.8333, 0.0, 0.166], ["Si", 0.6667, 0.1667, 0.166], ["Si", 0.8333, 0.5, 0.166], ["Si", 0.0, 0.8333, 0.166], ["Si", 0.0, 0.3333, 0.166], ["C", 1.0, 0.5, 0.1797], ["C", 0.1667, 0.8333, 0.1797], ["C", 0.0, 0.0, 0.1797], ["C", 0.1667, 0.3333, 0.1797], ["C", 0.3333, 0.6667, 0.1797], ["C", 0.3333, 0.1667, 0.1797], ["C", 0.5, 0.5, 0.1797], ["C", 0.6667, 0.8333, 0.1797], ["C", 0.5, 1.0, 0.1797], ["C", 0.6667, 0.3333, 0.1797], ["C", 0.8333, 0.6667, 0.1797], ["C", 0.8333, 0.1667, 0.1797], ["Si", 1.0, 0.5, 0.2213], ["Si", 0.1667, 0.8333, 0.2213], ["Si", 0.0, 0.0, 0.2213], ["Si", 0.1667, 0.3333, 0.2213], ["Si", 0.3333, 0.6667, 0.2213], ["Si", 0.3333, 0.1667, 0.2213], ["Si", 0.5, 0.5, 0.2213], ["Si", 0.6667, 0.8333, 0.2213], ["Si", 0.5, 1.0, 0.2213], ["Si", 0.6667, 0.3333, 0.2213], ["Si", 0.8333, 0.6667, 0.2213], ["Si", 0.8333, 0.1667, 0.2213], ["C", 0.1667, 0.6667, 0.2352], ["C", 0.3333, 0.0, 0.2352], ["C", 0.1667, 0.1667, 0.2352], ["C", 0.3333, 0.5, 0.2352], ["C", 0.5, 0.8333, 0.2352], ["C", 0.5, 0.3333, 0.2352], ["C", 0.6667, 0.6667, 0.2352], ["C", 0.8333, 0.0, 0.2352], ["C", 0.6667, 0.1667, 0.2352], ["C", 0.8333, 0.5, 0.2352], ["C", 0.0, 0.8333, 0.2352], ["C", 0.0, 0.3333, 0.2352], ["H", 0.1667, 0.6667, 0.2587], ["H", 0.3333, 0.0, 0.2587], ["H", 0.1667, 0.1667, 0.2587], ["H", 0.3333, 0.5, 0.2587], ["H", 0.5, 0.8333, 0.2587], ["H", 0.5, 0.3333, 0.2587], ["H", 0.6667, 0.6667, 0.2587], ["H", 0.8333, 0.0, 0.2587], ["H", 0.6667, 0.1667, 0.2587], ["H", 0.8333, 0.5, 0.2587], ["H", 0.0, 0.8333, 0.2587], ["H", 0.0, 0.3333, 0.2587], ["O", 0.3418, 0.1325, 0.9076], ["O", 0.9576, 0.0362, 0.8987], ["Y", 0.3758, 0.3138, 0.6703], ["O", 0.997, 0.0005, 0.9639], ["Y", 0.8306, 0.0619, 0.7557], ["O", 0.2812, 0.3683, 0.9094], ["O", 0.6446, 0.312, 0.9629], ["O", 0.2824, 0.3653, 0.8099], ["O", 0.8304, 0.4684, 0.6979], ["O", 0.9598, 0.6106, 0.8714], ["O", 0.0152, 0.8162, 0.9131], ["Y", 0.1579, 0.3563, 0.7314], ["O", 0.2105, 0.5232, 0.6886], ["O", 0.2649, 0.2491, 0.7102], ["Y", 0.0241, 0.8711, 0.8655], ["Y", 0.0377, 0.3663, 0.8031], ["O", 0.1576, 0.8413, 0.6361], ["Y", 0.8233, 0.713, 0.801], ["O", 0.8715, 0.6809, 0.6362], ["Y", 0.0957, 0.0917, 0.8034], ["O", 0.0082, 0.4524, 0.7473], ["O", 0.2057, 0.0469, 0.7654], ["Y", 0.0798, 0.6205, 0.7152], ["O", 0.9462, 0.0429, 0.7185], ["O", 0.5844, 0.6059, 0.7921], ["O", 0.3224, 0.1453, 0.638], ["Y", 0.3485, 0.973, 0.6679], ["O", 0.7711, 0.7293, 0.8493], ["O", 0.532, 0.5394, 0.6949], ["Y", 0.2739, 0.9008, 0.92], ["O", 0.6754, 0.9394, 0.8542], ["Ge", 0.6305, 0.7617, 0.8623], ["Y", 0.1702, 0.6409, 0.86], ["Y", 0.4974, 0.3659, 0.8038], ["O", 0.9275, 0.3319, 0.9088], ["O", 0.6989, 0.4182, 0.9083], ["Y", 0.3884, 0.1689, 0.736], ["Y", 0.9994, 0.8786, 0.7372], ["O", 0.0577, 0.8586, 0.8158], ["Y", 0.7405, 0.4376, 0.8594], ["O", 0.5129, 0.0124, 0.6376], ["Y", 0.8387, 0.8517, 0.932], ["O", 0.4064, 0.8272, 0.6946], ["O", 0.6974, 0.2139, 0.8581], ["Y", 0.7885, 0.4204, 0.7602], ["O", 0.33, 0.177, 0.9635], ["O", 0.181, 0.6194, 0.8106], ["O", 0.8145, 0.1564, 0.9636], ["Ge", 0.0063, 0.8361, 0.6588], ["O", 0.4838, 0.1899, 0.6892], ["O", 0.3196, 0.645, 0.9638], ["O", 0.5529, 0.3657, 0.7553], ["Y", 0.2952, 0.379, 0.8599], ["Y", 0.3943, 0.6362, 0.7992], ["Y", 0.5738, 0.598, 0.7434], ["O", 0.9645, 0.2756, 0.686], ["O", 0.8923, 0.9207, 0.7767], ["Y", 0.1542, 0.1478, 0.9301], ["O", 0.6382, 0.7411, 0.9012], ["O", 0.1531, 0.311, 0.964], ["O", 0.6135, 0.834, 0.7379], ["Y", 0.2628, 0.8786, 0.7881], ["O", 0.4475, 0.9996, 0.7443], ["O", 0.8169, 0.651, 0.7505], ["Y", 0.7296, 0.2514, 0.6749], ["O", 0.6852, 0.0608, 0.7033], ["Y", 0.1443, 0.4574, 0.9319], ["O", 0.1754, 0.3351, 0.6393], ["Y", 0.7102, 0.2029, 0.9296], ["O", 0.007, 0.4854, 0.6393], ["O", 0.5028, 0.5079, 0.6388], ["O", 0.3461, 0.5376, 0.7522], ["Y", 0.6347, 0.071, 0.817], ["Ge", 0.0867, 0.4068, 0.6618], ["O", 0.18, 0.8348, 0.963], ["O", 0.0957, 0.3965, 0.8543], ["O", 0.6744, 0.3612, 0.6395], ["Y", 0.7218, 0.5598, 0.6728], ["O", 0.9194, 0.147, 0.8225], ["Y", 0.8964, 0.1738, 0.8696], ["O", 0.3217, 0.6629, 0.6362], ["Y", 0.3867, 0.116, 0.8597], ["O", 0.8257, 0.1616, 0.6391], ["O", 0.5005, 0.5088, 0.963], ["O", 0.8296, 0.6666, 0.961], ["Y", 0.8489, 0.0163, 0.6763], ["O", 0.7545, 0.4717, 0.8073], ["O", 0.4484, 0.6339, 0.8505], ["O", 0.4659, 0.8657, 0.7981], ["Y", 0.4925, 0.3564, 0.9321], ["O", 0.5012, 0.362, 0.853], ["O", 0.1325, 0.7721, 0.7484], ["Y", 0.4609, 0.6792, 0.6699], ["O", 0.6602, 0.8302, 0.6416], ["O", 0.9985, 0.502, 0.9621], ["Ge", 0.5289, 0.9252, 0.7234], ["O", 0.4416, 0.1189, 0.8121], ["O", 0.5123, 0.9756, 0.9242], ["Y", 0.9163, 0.5823, 0.9253], ["O", 0.6629, 0.8333, 0.9629], ["O", 0.8573, 0.7974, 0.6839], ["O", 0.2522, 0.6706, 0.9072], ["O", 0.999, 0.9853, 0.6397], ["O", 0.1176, 0.8499, 0.6897], ["O", 0.0538, 0.2281, 0.7694], ["Y", 0.4829, 0.7617, 0.9304], ["O", 0.7678, 0.2136, 0.7791], ["O", 0.1857, 0.122, 0.8512], ["O", 0.2435, 0.881, 0.8682]]}, "structure_after_r2scan": {"lattice_angstrom": [[9.228, 5.328, 0.0], [-9.228, 5.328, 0.0], [0.0, 0.0, 45.504]], "sites_fractional": [["Si", 0.0028, 0.4984, 0.6027], ["Si", 0.1673, 0.8344, 0.6004], ["Si", 0.0012, 0.9999, 0.6024], ["Si", 0.17, 0.3346, 0.6021], ["Si", 0.3331, 0.6682, 0.6014], ["Si", 0.3337, 0.1627, 0.6025], ["Si", 0.5019, 0.5022, 0.6029], ["Si", 0.6667, 0.8337, 0.6051], ["Si", 0.5047, 0.0022, 0.6025], ["Si", 0.6681, 0.3387, 0.6038], ["Si", 0.8412, 0.6697, 0.6006], ["Si", 0.8316, 0.1659, 0.6036], ["C", 0.1654, 0.6663, 0.5882], ["C", 0.3359, 0.9993, 0.5881], ["C", 0.1678, 0.1668, 0.5893], ["C", 0.3351, 0.5008, 0.5884], ["C", 0.5028, 0.8343, 0.5888], ["C", 0.4998, 0.3337, 0.5894], ["C", 0.6705, 0.6685, 0.5897], ["C", 0.8337, 0.9997, 0.59], ["C", 0.669, 0.1714, 0.5892], ["C", 0.8368, 0.5004, 0.5888], ["C", 0.0027, 0.837, 0.5872], ["C", 0.0015, 0.3319, 0.5892], ["Si", 0.1661, 0.6664, 0.5468], ["Si", 0.3341, 0.9999, 0.5468], ["Si", 0.1666, 0.1666, 0.5471], ["Si", 0.3337, 0.4998, 0.547], ["Si", 0.501, 0.8337, 0.5473], ["Si", 0.4999, 0.3331, 0.5474], ["Si", 0.667, 0.6672, 0.5475], ["Si", 0.8329, 0.9995, 0.5477], ["Si", 0.6671, 0.1678, 0.5475], ["Si", 0.8339, 0.4994, 0.5471], ["Si", 0.0003, 0.8343, 0.5463], ["Si", 0.0001, 0.3329, 0.5473], ["C", 0.1667, 0.5, 0.5332], ["C", 0.3333, 0.8333, 0.5332], ["C", 0.1667, 1.0, 0.5332], ["C", 0.3333, 0.3333, 0.5332], ["C", 0.5, 0.6667, 0.5332], ["C", 0.5, 0.1667, 0.5332], ["C", 0.6667, 0.5, 0.5332], ["C", 0.8333, 0.8333, 0.5332], ["C", 0.6667, 1.0, 0.5332], ["C", 0.8333, 0.3333, 0.5332], ["C", 0.0, 0.6667, 0.5332], ["C", 0.0, 0.1667, 0.5332], ["Si", 0.1667, 0.5, 0.4916], ["Si", 0.3333, 0.8333, 0.4916], ["Si", 0.1667, 1.0, 0.4916], ["Si", 0.3333, 0.3333, 0.4916], ["Si", 0.5, 0.6667, 0.4916], ["Si", 0.5, 0.1667, 0.4916], ["Si", 0.6667, 0.5, 0.4916], ["Si", 0.8333, 0.8333, 0.4916], ["Si", 0.6667, 1.0, 0.4916], ["Si", 0.8333, 0.3333, 0.4916], ["Si", 0.0, 0.6667, 0.4916], ["Si", 0.0, 0.1667, 0.4916], ["C", 0.1667, 0.6667, 0.4777], ["C", 0.3333, 0.0, 0.4777], ["C", 0.1667, 0.1667, 0.4777], ["C", 0.3333, 0.5, 0.4777], ["C", 0.5, 0.8333, 0.4777], ["C", 0.5, 0.3333, 0.4777], ["C", 0.6667, 0.6667, 0.4777], ["C", 0.8333, 0.0, 0.4777], ["C", 0.6667, 0.1667, 0.4777], ["C", 0.8333, 0.5, 0.4777], ["C", 0.0, 0.8333, 0.4777], ["C", 0.0, 0.3333, 0.4777], ["Si", 0.1667, 0.6667, 0.4362], ["Si", 0.3333, 0.0, 0.4362], ["Si", 0.1667, 0.1667, 0.4362], ["Si", 0.3333, 0.5, 0.4362], ["Si", 0.5, 0.8333, 0.4362], ["Si", 0.5, 0.3333, 0.4362], ["Si", 0.6667, 0.6667, 0.4362], ["Si", 0.8333, 0.0, 0.4362], ["Si", 0.6667, 0.1667, 0.4362], ["Si", 0.8333, 0.5, 0.4362], ["Si", 0.0, 0.8333, 0.4362], ["Si", 0.0, 0.3333, 0.4362], ["C", 1.0, 0.5, 0.4225], ["C", 0.1667, 0.8333, 0.4225], ["C", 0.0, 0.0, 0.4225], ["C", 0.1667, 0.3333, 0.4225], ["C", 0.3333, 0.6667, 0.4225], ["C", 0.3333, 0.1667, 0.4225], ["C", 0.5, 0.5, 0.4225], ["C", 0.6667, 0.8333, 0.4225], ["C", 0.5, 1.0, 0.4225], ["C", 0.6667, 0.3333, 0.4225], ["C", 0.8333, 0.6667, 0.4225], ["C", 0.8333, 0.1667, 0.4225], ["Si", 1.0, 0.5, 0.3809], ["Si", 0.1667, 0.8333, 0.3809], ["Si", 0.0, 0.0, 0.3809], ["Si", 0.1667, 0.3333, 0.3809], ["Si", 0.3333, 0.6667, 0.3809], ["Si", 0.3333, 0.1667, 0.3809], ["Si", 0.5, 0.5, 0.3809], ["Si", 0.6667, 0.8333, 0.3809], ["Si", 0.5, 1.0, 0.3809], ["Si", 0.6667, 0.3333, 0.3809], ["Si", 0.8333, 0.6667, 0.3809], ["Si", 0.8333, 0.1667, 0.3809], ["C", 0.1667, 0.6667, 0.367], ["C", 0.3333, 0.0, 0.367], ["C", 0.1667, 0.1667, 0.367], ["C", 0.3333, 0.5, 0.367], ["C", 0.5, 0.8333, 0.367], ["C", 0.5, 0.3333, 0.367], ["C", 0.6667, 0.6667, 0.367], ["C", 0.8333, 0.0, 0.367], ["C", 0.6667, 0.1667, 0.367], ["C", 0.8333, 0.5, 0.367], ["C", 0.0, 0.8333, 0.367], ["C", 0.0, 0.3333, 0.367], ["H", 0.1667, 0.6667, 0.3435], ["H", 0.3333, 0.0, 0.3435], ["H", 0.1667, 0.1667, 0.3435], ["H", 0.3333, 0.5, 0.3435], ["H", 0.5, 0.8333, 0.3435], ["H", 0.5, 0.3333, 0.3435], ["H", 0.6667, 0.6667, 0.3435], ["H", 0.8333, 0.0, 0.3435], ["H", 0.6667, 0.1667, 0.3435], ["H", 0.8333, 0.5, 0.3435], ["H", 0.0, 0.8333, 0.3435], ["H", 0.0, 0.3333, 0.3435], ["Si", 0.9971, 0.4988, 0.9986], ["Si", 0.1653, 0.8298, 0.9982], ["Si", 0.9998, 1.0, 0.0], ["Si", 0.1626, 0.3286, 1.0], ["Si", 0.326, 0.6588, 0.9997], ["Si", 0.3316, 0.1702, 0.9992], ["Si", 0.4984, 0.502, 0.9991], ["Si", 0.6672, 0.8336, 0.9993], ["Si", 0.498, 0.9994, 0.0072], ["Si", 0.6604, 0.3308, 0.9993], ["Si", 0.8313, 0.6668, 0.9977], ["Si", 0.8318, 0.1639, 0.9991], ["C", 0.1636, 0.6644, 0.0135], ["C", 0.3309, 0.0005, 0.013], ["C", 0.165, 0.1648, 0.0142], ["C", 0.3303, 0.4967, 0.0139], ["C", 0.4968, 0.8302, 0.0129], ["C", 0.498, 0.3342, 0.0136], ["C", 0.6663, 0.6676, 0.0131], ["C", 0.832, 0.9989, 0.0137], ["C", 0.6656, 0.1665, 0.0139], ["C", 0.8297, 0.4985, 0.0122], ["C", 0.9993, 0.8317, 0.0127], ["C", 0.9969, 0.3323, 0.0132], ["Si", 0.1652, 0.6654, 0.0548], ["Si", 0.3322, 0.0002, 0.0556], ["Si", 0.1665, 0.1667, 0.0552], ["Si", 0.3323, 0.4987, 0.055], ["Si", 0.4995, 0.8321, 0.0557], ["Si", 0.4995, 0.3341, 0.0549], ["Si", 0.6674, 0.6669, 0.0547], ["Si", 0.8336, 0.9997, 0.055], ["Si", 0.6671, 0.1673, 0.0559], ["Si", 0.8326, 0.5002, 0.0544], ["Si", 0.9994, 0.8322, 0.0545], ["Si", 0.9997, 0.3332, 0.0547], ["C", 0.1667, 0.5, 0.069], ["C", 0.3333, 0.8333, 0.069], ["C", 0.1667, 1.0, 0.069], ["C", 0.3333, 0.3333, 0.069], ["C", 0.5, 0.6667, 0.069], ["C", 0.5, 0.1667, 0.069], ["C", 0.6667, 0.5, 0.069], ["C", 0.8333, 0.8333, 0.069], ["C", 0.6667, 1.0, 0.069], ["C", 0.8333, 0.3333, 0.069], ["C", 0.0, 0.6667, 0.069], ["C", 0.0, 0.1667, 0.069], ["Si", 0.1667, 0.5, 0.1107], ["Si", 0.3333, 0.8333, 0.1107], ["Si", 0.1667, 1.0, 0.1107], ["Si", 0.3333, 0.3333, 0.1107], ["Si", 0.5, 0.6667, 0.1107], ["Si", 0.5, 0.1667, 0.1107], ["Si", 0.6667, 0.5, 0.1107], ["Si", 0.8333, 0.8333, 0.1107], ["Si", 0.6667, 1.0, 0.1107], ["Si", 0.8333, 0.3333, 0.1107], ["Si", 0.0, 0.6667, 0.1107], ["Si", 0.0, 0.1667, 0.1107], ["C", 0.1667, 0.6667, 0.1245], ["C", 0.3333, 0.0, 0.1245], ["C", 0.1667, 0.1667, 0.1245], ["C", 0.3333, 0.5, 0.1245], ["C", 0.5, 0.8333, 0.1245], ["C", 0.5, 0.3333, 0.1245], ["C", 0.6667, 0.6667, 0.1245], ["C", 0.8333, 0.0, 0.1245], ["C", 0.6667, 0.1667, 0.1245], ["C", 0.8333, 0.5, 0.1245], ["C", 0.0, 0.8333, 0.1245], ["C", 0.0, 0.3333, 0.1245], ["Si", 0.1667, 0.6667, 0.166], ["Si", 0.3333, 0.0, 0.166], ["Si", 0.1667, 0.1667, 0.166], ["Si", 0.3333, 0.5, 0.166], ["Si", 0.5, 0.8333, 0.166], ["Si", 0.5, 0.3333, 0.166], ["Si", 0.6667, 0.6667, 0.166], ["Si", 0.8333, 0.0, 0.166], ["Si", 0.6667, 0.1667, 0.166], ["Si", 0.8333, 0.5, 0.166], ["Si", 0.0, 0.8333, 0.166], ["Si", 0.0, 0.3333, 0.166], ["C", 1.0, 0.5, 0.1797], ["C", 0.1667, 0.8333, 0.1797], ["C", 0.0, 0.0, 0.1797], ["C", 0.1667, 0.3333, 0.1797], ["C", 0.3333, 0.6667, 0.1797], ["C", 0.3333, 0.1667, 0.1797], ["C", 0.5, 0.5, 0.1797], ["C", 0.6667, 0.8333, 0.1797], ["C", 0.5, 1.0, 0.1797], ["C", 0.6667, 0.3333, 0.1797], ["C", 0.8333, 0.6667, 0.1797], ["C", 0.8333, 0.1667, 0.1797], ["Si", 1.0, 0.5, 0.2213], ["Si", 0.1667, 0.8333, 0.2213], ["Si", 0.0, 0.0, 0.2213], ["Si", 0.1667, 0.3333, 0.2213], ["Si", 0.3333, 0.6667, 0.2213], ["Si", 0.3333, 0.1667, 0.2213], ["Si", 0.5, 0.5, 0.2213], ["Si", 0.6667, 0.8333, 0.2213], ["Si", 0.5, 1.0, 0.2213], ["Si", 0.6667, 0.3333, 0.2213], ["Si", 0.8333, 0.6667, 0.2213], ["Si", 0.8333, 0.1667, 0.2213], ["C", 0.1667, 0.6667, 0.2352], ["C", 0.3333, 0.0, 0.2352], ["C", 0.1667, 0.1667, 0.2352], ["C", 0.3333, 0.5, 0.2352], ["C", 0.5, 0.8333, 0.2352], ["C", 0.5, 0.3333, 0.2352], ["C", 0.6667, 0.6667, 0.2352], ["C", 0.8333, 0.0, 0.2352], ["C", 0.6667, 0.1667, 0.2352], ["C", 0.8333, 0.5, 0.2352], ["C", 0.0, 0.8333, 0.2352], ["C", 0.0, 0.3333, 0.2352], ["H", 0.1667, 0.6667, 0.2587], ["H", 0.3333, 0.0, 0.2587], ["H", 0.1667, 0.1667, 0.2587], ["H", 0.3333, 0.5, 0.2587], ["H", 0.5, 0.8333, 0.2587], ["H", 0.5, 0.3333, 0.2587], ["H", 0.6667, 0.6667, 0.2587], ["H", 0.8333, 0.0, 0.2587], ["H", 0.6667, 0.1667, 0.2587], ["H", 0.8333, 0.5, 0.2587], ["H", 0.0, 0.8333, 0.2587], ["H", 0.0, 0.3333, 0.2587], ["O", 0.3489, 0.1467, 0.9076], ["O", 0.9602, 0.0475, 0.8993], ["Y", 0.3771, 0.317, 0.6702], ["O", 0.0006, 0.006, 0.9642], ["Y", 0.8363, 0.0723, 0.7551], ["O", 0.2873, 0.3802, 0.91], ["O", 0.6448, 0.3132, 0.9635], ["O", 0.2892, 0.3845, 0.8108], ["O", 0.831, 0.4716, 0.699], ["O", 0.9677, 0.6268, 0.8721], ["O", 0.0238, 0.8334, 0.9138], ["Y", 0.1669, 0.3677, 0.7312], ["O", 0.213, 0.5272, 0.6888], ["O", 0.2703, 0.2561, 0.7106], ["Y", 0.0302, 0.8865, 0.866], ["Y", 0.065, 0.3891, 0.8032], ["O", 0.1579, 0.8416, 0.6367], ["Y", 0.833, 0.7244, 0.8011], ["O", 0.8722, 0.6814, 0.6366], ["Y", 0.101, 0.1036, 0.8031], ["O", 0.018, 0.4655, 0.7483], ["O", 0.2127, 0.0583, 0.7656], ["Y", 0.0886, 0.6311, 0.7155], ["O", 0.947, 0.0462, 0.718], ["O", 0.5945, 0.6203, 0.7928], ["O", 0.3244, 0.1473, 0.6383], ["Y", 0.3504, 0.9787, 0.6682], ["O", 0.7816, 0.7506, 0.8494], ["O", 0.5339, 0.5454, 0.6954], ["Y", 0.2802, 0.9169, 0.9211], ["O", 0.6857, 0.9595, 0.8547], ["Ge", 0.6405, 0.7817, 0.8625], ["Y", 0.1788, 0.6591, 0.8603], ["Y", 0.5056, 0.3815, 0.8042], ["O", 0.9363, 0.3395, 0.9093], ["O", 0.7113, 0.4321, 0.9094], ["Y", 0.3958, 0.1798, 0.7361], ["Y", 0.0061, 0.8883, 0.7372], ["O", 0.0664, 0.8725, 0.8166], ["Y", 0.7489, 0.4515, 0.8602], ["O", 0.5109, 0.0091, 0.6381], ["Y", 0.8417, 0.861, 0.9325], ["O", 0.4028, 0.8271, 0.6957], ["O", 0.7123, 0.2323, 0.858], ["Y", 0.7953, 0.4299, 0.76], ["O", 0.3298, 0.1754, 0.9635], ["O", 0.1948, 0.6379, 0.811], ["O", 0.8159, 0.1572, 0.964], ["Ge", 0.0065, 0.8375, 0.6589], ["O", 0.4877, 0.1966, 0.6895], ["O", 0.3236, 0.6484, 0.9641], ["O", 0.5583, 0.378, 0.7558], ["Y", 0.3055, 0.3972, 0.8605], ["Y", 0.4099, 0.6584, 0.7995], ["Y", 0.5808, 0.6071, 0.7437], ["O", 0.9672, 0.2807, 0.6863], ["O", 0.8999, 0.9328, 0.777], ["Y", 0.1568, 0.1577, 0.9303], ["O", 0.6432, 0.7577, 0.9014], ["O", 0.1544, 0.3162, 0.9642], ["O", 0.6136, 0.8414, 0.7397], ["Y", 0.2698, 0.8916, 0.788], ["O", 0.4484, 0.0057, 0.7442], ["O", 0.8235, 0.6616, 0.7514], ["Y", 0.7345, 0.2563, 0.6749], ["O", 0.6853, 0.0619, 0.7027], ["Y", 0.1513, 0.4666, 0.9322], ["O", 0.1758, 0.3367, 0.6396], ["Y", 0.72, 0.2141, 0.9303], ["O", 0.006, 0.4862, 0.6397], ["O", 0.5033, 0.5093, 0.6392], ["O", 0.3528, 0.545, 0.7535], ["Y", 0.6441, 0.0923, 0.8165], ["Ge", 0.0893, 0.4111, 0.6618], ["O", 0.1784, 0.8318, 0.9631], ["O", 0.1081, 0.4167, 0.8551], ["O", 0.6747, 0.3625, 0.6398], ["Y", 0.7221, 0.5614, 0.673], ["O", 0.9324, 0.1696, 0.822], ["Y", 0.9061, 0.19, 0.8692], ["O", 0.321, 0.6619, 0.6366], ["Y", 0.3895, 0.1299, 0.8597], ["O", 0.8263, 0.1627, 0.6394], ["O", 0.5012, 0.5073, 0.9636], ["O", 0.8337, 0.6731, 0.9614], ["Y", 0.8519, 0.0203, 0.6756], ["O", 0.7618, 0.4825, 0.8078], ["O", 0.4592, 0.6529, 0.8509], ["O", 0.4735, 0.8848, 0.7998], ["Y", 0.4996, 0.3615, 0.9324], ["O", 0.509, 0.3769, 0.8536], ["O", 0.1374, 0.7808, 0.749], ["Y", 0.4643, 0.6849, 0.6696], ["O", 0.6619, 0.8315, 0.6415], ["O", 0.9983, 0.5025, 0.9625], ["Ge", 0.5299, 0.9303, 0.7235], ["O", 0.4502, 0.1379, 0.8125], ["O", 0.5165, 0.9867, 0.9268], ["Y", 0.9307, 0.5995, 0.926], ["O", 0.6632, 0.8349, 0.9633], ["O", 0.8577, 0.7988, 0.6841], ["O", 0.2529, 0.6843, 0.9083], ["O", 0.0002, 0.9868, 0.6398], ["O", 0.1196, 0.8581, 0.6902], ["O", 0.0604, 0.2389, 0.7689], ["Y", 0.4846, 0.7718, 0.9307], ["O", 0.76, 0.2155, 0.7763], ["O", 0.1909, 0.1384, 0.8515], ["O", 0.25, 0.8972, 0.8697]]}, "definitions": "The barrier for holes is the channel's valence edge less the insulator's, and that for electrons is the insulator's conduction edge less the channel's. By our own rule, the glass's valence edge passes over one filled level for every 20 anions, which in oxides usually puts it 0.2 to 0.7 eV under the highest, and with nitrogen can put it further. Its conduction edge passes over up to as many empty levels that are spread over fewer than ten atoms.", "run_times": ["r²SCAN and HSE06 on the channel's crystal (8 atoms): 8 s on 16 vCPUs (Intel Xeon).", "melt, quench and vibrations of the glass with PET-MAD, 6 runs (102 atoms): 1,871 to 2,414 s each on 4 vCPUs (AMD EPYC).", "r²SCAN relaxation of the glass in the DFT code, 6 runs (102 atoms): 98 to 624 s each on 16 vCPUs (AMD EPYC, Intel Xeon).", "levels of the glass in the DFT code, once with HSE06 and twice with dielectric-dependent PBE0, 6 runs (102 atoms): 243 to 531 s each on 16 vCPUs (AMD EPYC, Intel Xeon).", "melt and quench of the insulator on the channel with PET-MAD, 10 runs (277 atoms): 1,085 to 1,620 s each on 16 vCPUs (AMD EPYC, Intel Xeon).", "r²SCAN relaxation of the stack in the DFT code, 10 runs (373 atoms): 204 to 684 s each on 16 vCPUs (AMD EPYC, Intel Xeon)."]}